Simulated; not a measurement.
{"title": "A matched pair for the selective deposition of Ru: Ru(tmm)(CO)₃, with tBuCOOH as the inhibitor, on TiN(100) and on Si₃N₄", "precursor": "Ru(tmm)(CO)₃ [tricarbonyl(trimethylenemethane)ruthenium]", "inhibitor": "tBuCOOH [pivalic acid]", "co-reactant": "H₂ [hydrogen]", "series": ["Selective deposition: Ru(tmm)(CO)₃ [tricarbonyl(trimethylenemethane)ruthenium], after each inhibitor, on two surfaces. The first is bare TiN(100), and the second is amorphous Si₃N₄ with 4.3 NH₂ and 4.3 NH per nm²"], "method": "Plane-wave PAW DFT, on periodic slabs. Learned potentials quenched any glass and proposed the poses and paths, and r²SCAN+rVV10 refined the lowest, so it gives the structures, bond lengths and charges. The other functionals' energies are single points on those structures, with hybrids only where the slab has a gap. A lower pose or path may exist, and only a few sorts of first reaction were searched. On a layer those were up to three sorts at what is left of the surface, and one attack on the inhibitor.", "known_errors": "Such calculations failed our test of whether they predict a measured selectivity. A kinetic rule, which we fixed beforehand, turned their energies into a call of growth on one surface, on the other, or with no selectivity. It was right for 22 of 50 published cases (44%), where always saying “no selectivity” is right for 25. Of the 25 selective cases it got 6 and had 3 backwards, and it called 9 of the other 25 selective. Where all the functionals agreed it was right for 19 of 38. On 24 further cases it got 11, as does that same guess. This tests the slabs, the energies and that rule together, and says nothing of any one energy's accuracy. The simpler comparisons of rates that are given here weren't tested themselves, and neither they nor the methods' agreement should be read as a forecast of whether or where a film grows. Each surface is one small, ideal patch, which is taken to stay as it is. A rate is that of the most reactive site that was found, however scarce, so a face with few such sites can seem as reactive as one with many. Steps, grain boundaries, dirt, later reactions, the precursor's decomposition in the gas and the growth of nuclei are left out, so a ratio of first steps' rates isn't a film's selectivity. This method's transition states missed our check against measurements: r²SCAN+rVV10 put 18 of 19, mostly of small molecules on silicon and metals, lower against the gas than experiments do, and was off by 0.38 eV on average (76% of their mean size, or 3.7 decades in a rate at 250 °C), and rev-vdW-DF2 by 0.30 eV (59%). A second check judged r²SCAN+rVV10's mean errors by pass marks that we fixed beforehand. Its measurements are mostly of small molecules, and its desorptions mostly of weakly bound ones, near 200 K. The 55 free-energy barriers to desorption from metals were 22% off, mostly too high, which passes, but is no better than guessing one value for all (rev-vdW-DF2 was 30% off, mostly too low, and misses). Without Au and Ag r²SCAN+rVV10's error is 32%, which would miss. The 31 on bare oxides and graphite were 18% off, which passes (rev-vdW-DF2 was 29% off, and misses). The 20 prefactors of desorption were 1.5 decades off, mostly too high, which only just passes, but is no better than guessing one value for all. The 16 free-energy barriers to a first reaction on metals were 26% off, mostly too low, which misses (rev-vdW-DF2 was 26% off, mostly too low, and misses). The 14 free-energy barriers to a layer's decomposition on metals were 51% off, mostly too high, which misses, and is no better than guessing one value for all (rev-vdW-DF2 was 50% off, and misses). The worst was four times too high, in a perfect layer that left its fragments no free site, and 3 more layers gave no value. The 10 chances that a precursor reacts at a collision were 4.2 decades off, too high in 8, which misses, and is no better than guessing one value for all (rev-vdW-DF2 was 4.0 decades off, too high in 8, and misses). About half of those references are our estimates from the dose that saturates a face, whereas the calculation is for its best site. The 12 chances that H₂ or CH₄ reacts at a collision with a metal were 1.6 decades off, too high in 12, which passes (rev-vdW-DF2 was 1.0 decades off, too high in 10, and passes). The 43 full layers' densities were 27% off, which misses. On metals the outcome was right for 42 of 43 molecules that react on heating, and 18 of 27 that leave whole, which misses. Another 5 of its slowest cases hadn't ended. No rate was checked for a precursor of Mo, Ru or Hf, on a native oxide, or for any precursor on a layer. The Si₃N₄ slab isn't in its lowest form. The values here count from the slab as it was prepared, unless they say otherwise.", "definitions": "Energies are electronic ones, in eV, with no zero-point term. A binding energy, a top and a reaction energy count from the surface and the molecule apart, and are negative where they lie lower. A reaction's top is its highest saddle, or what stands in for one, and its products may lie higher still. Its barrier is that top above the whole molecule's bound state, as it's given. No barrier was searched between that state and the gas or a path's start, so the desorption barrier is taken as the binding's size. A reaction's values are those of the site where its path was followed, and its product may lie lower at another. A table of the fastest reaction's rates takes each method's own fastest at each temperature. But on a layer each reaction's way in from the gas was followed too, and gives the top where it's the harder step. A layer's loss counts from the intact layer, with any co-reactant apart. It's that of one of the better-held molecules, so a weaker one may go sooner, and the last ones later. A method that has no value for it is given r²SCAN+rVV10's in the fates. Those and the uptakes are a freshly dosed layer's, before any co-reactant. A star marks what is bound to the surface, and ·H a molecule or ligand that has taken up a hydrogen.", "rates": {"about": "Rates are by transition-state theory, from each named method's energies on r²SCAN+rVV10's structures, with a value for each temperature. The spread is the range of the methods' logarithms. rev-vdW-DF2 and optB88-vdW are close kin, so their agreement shows little. Gases are ideal, with their translation, rigid rotation, symmetry number and spin. Calculated vibrations are r²SCAN+rVV10's harmonic ones, of the whole molecule and of the surface's light atoms that it engages. A small imaginary one counts as real, and any under 50 cm⁻¹ is raised to that. Estimated vibrations come from a rule of ours, which turns a gas's rigid motions into soft vibrations and is fitted to calculated ones, so their prefactors are only typical ones. On 919 calculated states, most of them outside that fit, it misses the free energy's thermal part by 12% on average (about 13-fold in a rate at 280 °C), and by far more with bulky ligands, so it's shifted to match a like calculated state where there is one. For a bulky precursor that is bonded or reacting on an insulator's layer, that shift instead comes from fits of ours to how tightly its structure is held, made on about 4,000 calculated states. With each face left out in turn, they miss those states' thermal part by 5% on average (about threefold in a rate at 250 °C). They're less sure in the most crowded states, and at a top that is no saddle. On a conductor's layer the same fits are used, and are less sure, since they were made on insulators. They're corrected there by half of their mean miss on the clean face, for that precursor or else for others. Every site is taken to cover 0.2 nm², to match the calculated one, to ignore its neighbours and to trap each molecule that strikes it while it's empty. Desorption follows from that by detailed balance. “At once” marks a constant over kT/h, about 10¹³ s⁻¹, where this theory fails and no spread is given. A reaction's rate is how fast an unreacted site is converted for good, if that were its only reaction. A product can fall back until its by-product leaves, or until a further step uses it up, which is assumed to take a second. Only the time that a site spends unreacted is counted, so a rate can exceed that step's. A reaction with no barrier, whose product lies below the bound molecule, is taken straight from the gas, with no wait as that molecule, so its rate is an upper limit. A layer's group that leaves as a molecule counts as lost only once it's in the gas. An H atom that splits off an arriving molecule on a metal is assumed not to return. The rate includes the wait for a molecule, so it can't exceed the collisions, and methods that all reach that limit may still differ on the barrier. Tunnelling, other conformers and a weakly bound molecule's free gliding are left out, so the spread isn't the whole error. These are single steps on an ideal face, and not rates of growth.", "celsius": [150, 250, 350], "pressures_Pa": {"precursor": 10, "inhibitor": 100, "co-reactant": 100}}, "surfaces": {"TiN(100)": {"is": "bare TiN(100)", "work_function_eV": {"r²SCAN+rVV10": 2.79}}, "Si₃N₄": {"is": "amorphous Si₃N₄ with 4.3 NH₂ and 4.3 NH per nm²", "note": "This is one patch of 1.2 nm² of one glass, whose sites differ from each other and from other patches'. Its top has tetrahedra that share an edge, which may be unusually reactive.", "slab's_band_edges_from_the_vacuum_eV": {"r²SCAN+rVV10": {"highest_filled": -4.53, "lowest_empty": -0.76}, "HSE06-D3(BJ)": {"highest_filled": -5.15, "lowest_empty": -0.75}}}}, "precursor_on_the_clean_surfaces": {"TiN(100)": {"cell": "1.16 nm², 104 atoms before the gas, 3×3 k-points and 540 eV", "whole_molecule": {"held_by": "2 bonds between its C and the face's Ti and 3 bonds between its O and the face's Ti", "shortest_distances_Å": {"its C to the face's Ti": 2.13, "its O to the face's Ti": 2.13}, "its_most_stretched_bond": "C–O, by 8%", "bader_charge_of_the_bound_molecule_e": -1.15, "binding_energy_eV": {"r²SCAN+rVV10": -1.53, "rev-vdW-DF2": -1.04, "optB88-vdW": -1.26, "spread": "0.49 eV (32%)"}, "vibrations": "calculated", "desorption": {"log10_prefactor_per_second_at_250_C": 19.3, "log10_rate_constant_per_second": {"r²SCAN+rVV10": [1.7, 5.1, 7.4], "rev-vdW-DF2": [7.6, 9.9, 11.4], "optB88-vdW": [5.0, 7.8, 9.6], "spread": [5.9, 4.8, 4.0]}}}, "fastest_reaction_by_r²SCAN+rVV10_at_250_C": {"equation": "Ru(tmm)(CO)₃ → Ru(tmm)(CO)₂* + CO*", "doubts": ["Some of these results are doubtful; see the notes after them."], "sort": "scission of its Ru–CO bond", "lengths_at_its_top_Å": {"Ru–C, parting": 2.74}, "bader_charge_of_the_gas's_atoms_at_its_end_e": -1.15, "reaction_energy_eV": {"r²SCAN+rVV10": -1.75, "rev-vdW-DF2": -1.32, "optB88-vdW": -1.57, "spread": "0.43 eV (25%)"}, "vibrations": "calculated", "log10_prefactor_per_second_at_250_C": 13.1, "notes_on_the_results": {"doubts": ["By r²SCAN+rVV10 at 250 °C its product mostly falls back, so its rate rests on the assumed further step, and would be higher if that is quicker, as when its parts move apart on the metal or one of them desorbs.", "Its reaction energy is that of a lower form of the product, to which no way was calculated."]}}, "other_reactions": [{"equation": "Ru(tmm)(CO)₃ → RuC₇H₆O₃*, with new covalent bonds", "r²SCAN+rVV10": {"reaction_energy_eV": -1.32}, "notes_on_the_results": {"doubts": ["At 250 °C its product mostly falls back."]}}, {"equation": "Ru(tmm)(CO)₃ → C₇H₅O₃Ru* + H*, by C–H scission, with the H going to the face's N", "r²SCAN+rVV10": {"reaction_energy_eV": 0.11}, "notes_on_the_results": {"doubts": ["At 250 °C its product mostly falls back."]}}]}, "Si₃N₄": {"cell": "1.16 nm², 105 atoms before the gas, 1×1 k-points and 540 eV", "whole_molecule": {"held_by": "no bond or hydrogen bond, going by distances", "shortest_distances_Å": {"its H to the face's N": 2.42}, "bader_charge_of_the_bound_molecule_e": -0.03, "binding_energy_eV": {"r²SCAN+rVV10": -0.68, "rev-vdW-DF2": -0.58, "optB88-vdW": -0.78, "HSE06-D3(BJ)": -0.76, "ωB97M-V": -0.72, "spread": "0.20 eV (29%)"}, "vibrations": "calculated", "desorption": {"log10_prefactor_per_second_at_250_C": 17.0, "log10_rate_constant_per_second": {"r²SCAN+rVV10": [10.3, 11.6, 12.4], "rev-vdW-DF2": [11.5, 12.6, "at once"], "optB88-vdW": [9.1, 10.6, 11.7], "HSE06-D3(BJ)": [9.3, 10.8, 11.8], "ωB97M-V": [9.8, 11.2, 12.1], "spread": [2.4, 2.0, null]}}}, "fastest_reaction_by_r²SCAN+rVV10_at_250_C": {"equation": "Ru(tmm)(CO)₃ → Ru(tmm)(CO)₂* + CO", "sort": "loss of its CO to the gas", "lengths_at_its_top_Å": {"Ru–C, parting": 2.59, "Ru–N, forming": 2.79}, "reaction_energy_with_the_by_product_in_the_gas_eV": {"r²SCAN+rVV10": 0.4, "rev-vdW-DF2": 0.5, "optB88-vdW": 0.27, "HSE06-D3(BJ)": 0.17, "ωB97M-V": 0.06, "spread": "0.44 eV (110%)"}, "desorption_barrier_of_the_by_product_eV": {"r²SCAN+rVV10": 0.23, "rev-vdW-DF2": 0.2, "optB88-vdW": 0.27, "HSE06-D3(BJ)": 0.23, "ωB97M-V": 0.22, "spread": "0.07 eV (30%)"}, "vibrations": "calculated", "log10_prefactor_per_second_at_250_C": 13.0}, "other_reactions": [{"equation": "N–H* + Ru(tmm)(CO)₃ → N–Ru(CO)₃(tmm·H)*", "doubts": ["Some of these results are doubtful; see the notes after them."], "r²SCAN+rVV10": {"reaction_energy_eV": -0.41}, "notes_on_the_results": {"doubts": ["At 250 °C its product mostly falls back.", "Its saddle is very loose, or another motion's.", "Its reaction energy is that of a lower form of the product, to which no way was calculated."]}}, {"equation": "Ru(tmm)(CO)₃ → RuC₇H₆O₃(NH₂)*, with what it took from the face in brackets", "r²SCAN+rVV10": {"reaction_energy_eV": -0.61}}]}}, "inhibitor_on_the_clean_surfaces": {"TiN(100)": {"cell": "1.16 nm², 104 atoms before the gas, 3×3 k-points and 540 eV", "whole_molecule": {"held_by": "1 bond between its O and the face's Ti and 1 hydrogen bond between its H and the face's N", "shortest_distances_Å": {"its O to the face's Ti": 2.18, "its H to the face's N": 1.53}, "its_most_stretched_bond": "O–H, by 11%", "bader_charge_of_the_bound_molecule_e": -0.13, "binding_energy_eV": {"r²SCAN+rVV10": -1.33, "rev-vdW-DF2": -1.13, "optB88-vdW": -1.25, "spread": "0.20 eV (15%)"}, "vibrations": "calculated", "desorption": {"log10_prefactor_per_second_at_250_C": 17.8, "log10_rate_constant_per_second": {"r²SCAN+rVV10": [2.2, 5.2, 7.2], "rev-vdW-DF2": [4.7, 7.2, 8.9], "optB88-vdW": [3.2, 6.0, 7.9], "spread": [2.5, 2.0, 1.7]}}}, "fastest_reaction_by_r²SCAN+rVV10_at_250_C": {"equation": "tBuCOOH → O₂CtBu* + H*, by O–H scission, with the H going to the face's N", "doubts": ["Some of these results are doubtful; see the notes after them."], "sort": "scission of its O–H bond at the face's N", "bader_charge_of_the_gas's_atoms_at_its_end_e": -0.39, "vibrations": "calculated", "notes_on_the_results": {"doubts": ["No barrier was found on the path to its product, so its rate is an upper limit."]}}}, "Si₃N₄": {"cell": "1.16 nm², 105 atoms before the gas, 1×1 k-points and 540 eV", "whole_molecule": {"held_by": "1 hydrogen bond between its H and the face's N and 2 hydrogen bonds between its O and the face's H", "shortest_distances_Å": {"its H to the face's N": 1.59, "its O to the face's H": 1.98}, "its_most_stretched_bond": "O–H, by 8%", "bader_charge_of_the_bound_molecule_e": -0.09, "binding_energy_eV": {"r²SCAN+rVV10": -1.08, "rev-vdW-DF2": -0.99, "optB88-vdW": -1.14, "HSE06-D3(BJ)": -1.09, "ωB97M-V": -1.02, "spread": "0.15 eV (14%)"}, "vibrations": "calculated", "desorption": {"log10_prefactor_per_second_at_250_C": 17.9, "log10_rate_constant_per_second": {"r²SCAN+rVV10": [5.8, 8.1, 9.7], "rev-vdW-DF2": [6.8, 8.9, 10.4], "optB88-vdW": [5.1, 7.5, 9.2], "HSE06-D3(BJ)": [5.6, 8.0, 9.6], "ωB97M-V": [6.5, 8.7, 10.1], "spread": [1.7, 1.4, 1.2]}}}, "fastest_reaction_by_r²SCAN+rVV10_at_250_C": {"equation": "NH₂* + tBuCOOH → O₂CtBu* + NH₃", "sort": "condensation of its O–H with the face's N–H group", "lengths_at_its_top_Å": {"O–H, parting": 2.84, "H–N, forming": 1.02, "Si–O, forming": 1.76}, "reaction_energy_with_the_by_product_in_the_gas_eV": {"r²SCAN+rVV10": -0.66, "rev-vdW-DF2": -0.59, "optB88-vdW": -0.74, "HSE06-D3(BJ)": -0.66, "ωB97M-V": -0.71, "spread": "0.15 eV (23%)"}, "the_same_with_the_product_settled_to_a_lower_form_which_the_rates_do_not_use_eV": {"r²SCAN+rVV10": -0.81, "rev-vdW-DF2": -0.72, "optB88-vdW": -0.88, "HSE06-D3(BJ)": -0.81, "ωB97M-V": -0.85, "spread": "0.16 eV (20%)"}, "desorption_barrier_of_the_by_product_eV": {"r²SCAN+rVV10": 0.42, "rev-vdW-DF2": 0.35, "optB88-vdW": 0.4, "HSE06-D3(BJ)": 0.42, "ωB97M-V": 0.41, "spread": "0.07 eV (17%)"}, "vibrations": "calculated", "log10_prefactor_per_second_at_250_C": 13.1}, "other_reactions": [{"equation": "tBuCOOH → O₂CtBu* + H*, by O–H scission, opening one of the face's Si–N bonds", "notes_on_the_results": {"doubts": ["At 250 °C its product mostly falls back."]}}]}}, "inhibitor_layers": {"TiN(100)": {"form": "a layer of C₅H₉O₂ from tBuCOOH, held by O–Ti bonds (tBuCOOH → C₅H₉O₂* + ½ H₂)", "doubts": ["Some of these results are doubtful; see the notes after them."], "molecules_in_the_cell": 7, "molecules_per_nm2": 3.9, "height_Å": 5.8, "bonds_to_the_face": {"O–Ti": {"for_each_molecule": 2.0, "mean_Å": 2.08}}, "share_of_the_face_hidden_from_above": 0.96, "widest_opening_from_above_Å": 1.2, "widest_opening_with_one_missing_Å": 2.0, "energy_of_adding_the_first_eV": {"r²SCAN+rVV10": -2.63, "rev-vdW-DF2": -2.32, "optB88-vdW": -2.52, "spread": "0.31 eV (12%)"}, "loss_by_heat": {"equation": "C₅H₉O₂* → C₅H₉O* + O*", "doubts": ["An acid's layer on a metal may also decompose by C–H scission, which wasn't searched, and so may go far sooner than this.", "Some of these results are doubtful; see the notes after them."], "reaction_energy_eV": {"r²SCAN+rVV10": 1.86, "rev-vdW-DF2": 1.93, "optB88-vdW": 1.79, "spread": "0.14 eV (8%)"}, "vibrations": "calculated and estimated", "log10_rate_of_crossing_its_top_per_molecule_per_second": {"rev-vdW-DF2": [-2.7], "optB88-vdW": [-9.0, -4.7, -1.8]}, "notes_on_the_results": {"doubts": ["By r²SCAN+rVV10 at 250 °C its product mostly falls back, so its rate of crossing is an upper limit on its decomposing by this path.", "In C₅H₉O₂* → C₅H₉O* + O* nothing was followed to the gas. Its products lie where the path ended, which may be far above their lowest places. So the molecule may decompose nearly as fast as it crosses that top.", "The layer is crowded, in that its weakest molecule gains 1.5 eV less than a lone one in r²SCAN+rVV10. Any one molecule's loss can relieve that, so a fast loss may only thin the layer."]}}, "loss_by_H₂": {"equation": "C₅H₉O₂* + H₂ → tBuCOOH + H*", "doubts": ["Some of these results are doubtful; see the notes after them."], "reaction_energy_with_the_by_product_in_the_gas_eV": {"r²SCAN+rVV10": 2.22, "rev-vdW-DF2": 1.97, "optB88-vdW": 2.3, "spread": "0.33 eV (15%)"}, "vibrations": "calculated", "log10_rate_per_molecule_per_second": {"r²SCAN+rVV10": [-17.7, -13.5, -10.8], "rev-vdW-DF2": [-17.9, -13.8, -11.0], "optB88-vdW": [-18.5, -14.2, -11.3], "spread": [0.8, 0.7, 0.5]}, "notes_on_the_results": {"doubts": ["A stretch of its way has no located saddle, and a higher one may lie there.", "The layer is crowded, in that its weakest molecule gains 1.5 eV less than a lone one in r²SCAN+rVV10. Any one molecule's loss can relieve that, so a fast loss may only thin the layer."]}}, "notes_on_the_results": {"doubts": ["The program warned of the cell with 1 molecule (density in vacuum).", "The program warned of the cell with 2 molecules (density in vacuum).", "The program warned of the cell with 3 molecules (density in vacuum).", "The program warned of the cell with 4 molecules (density in vacuum).", "The program warned of the cell with 5 molecules (density in vacuum).", "The program warned of the cell with 6 molecules (density in vacuum).", "The program warned of the cell with 7 molecules (density in vacuum).", "The program warned of the cell with 8 molecules (density in vacuum).", "The program warned of the layer with a hole (density in vacuum)."]}}, "Si₃N₄": {"form": "a layer of C₅H₉O₂ from tBuCOOH, held by O–Si bonds, in place of some of the face's NH₂ (tBuCOOH + NH₂* → C₅H₉O₂* + NH₃)", "molecules_in_the_cell": 4, "molecules_per_nm2": 3.4, "height_Å": 4.2, "bonds_to_the_face": {"O–Si": {"for_each_molecule": 1.0, "mean_Å": 1.69}}, "hydrogen_bonds": {"the face's N–H to its O": {"for_each_molecule": 0.5, "mean_Å": 2.23}}, "share_of_the_face_hidden_from_above": 0.94, "widest_opening_from_above_Å": 0.9, "widest_opening_with_one_missing_Å": 4.2, "face's_protons_left_in_the_cell": {"N–H": 7}, "energy_of_adding_the_first_eV": {"r²SCAN+rVV10": -0.86, "rev-vdW-DF2": -0.8, "optB88-vdW": -0.97, "HSE06-D3(BJ)": -0.87, "ωB97M-V": -0.93, "spread": "0.17 eV (20%)"}, "loss_by_heat": {"equation": "C₅H₉O₂* + H* → tBuCOOH", "doubts": ["Some of these results are doubtful; see the notes after them."], "reaction_energy_with_the_by_product_in_the_gas_eV": {"r²SCAN+rVV10": 3.91, "rev-vdW-DF2": 3.59, "optB88-vdW": 3.92, "HSE06-D3(BJ)": 3.92, "ωB97M-V": 4.08, "spread": "0.49 eV (13%)"}, "vibrations": "calculated", "log10_rate_per_molecule_per_second": {"r²SCAN+rVV10": [-26.4, -17.7, -12.0], "rev-vdW-DF2": [-22.6, -14.9, -10.0], "optB88-vdW": [-26.6, -17.9, -12.0], "HSE06-D3(BJ)": [-26.6, -17.9, -12.2], "ωB97M-V": [-28.5, -19.4, -13.2], "spread": [5.9, 4.5, 3.2]}, "notes_on_the_results": {"doubts": ["One of its bonds parts where no saddle was located, so its saddle is that of another stage.", "The layer is crowded, in that its weakest molecule gains 0.5 eV less than a lone one in r²SCAN+rVV10. Any one molecule's loss can relieve that, so a fast loss may only thin the layer."]}}, "loss_by_H₂": {"equation": "C₅H₉O₂* + H₂ → tBuCOOH + H*", "doubts": ["Some of these results are doubtful; see the notes after them."], "reaction_energy_with_the_by_product_in_the_gas_eV": {"r²SCAN+rVV10": 1.18, "rev-vdW-DF2": 1.03, "optB88-vdW": 1.32, "HSE06-D3(BJ)": 1.04, "ωB97M-V": 1.27, "spread": "0.29 eV (25%)"}, "vibrations": "calculated", "log10_rate_per_molecule_per_second": {"r²SCAN+rVV10": [-19.5, -15.2, -12.3], "rev-vdW-DF2": [-19.2, -15.0, -12.1], "optB88-vdW": [-19.9, -15.5, -12.6], "HSE06-D3(BJ)": [-19.8, -15.5, -12.5], "ωB97M-V": [-21.6, -17.0, -13.8], "spread": [2.4, 2.0, 1.7]}, "notes_on_the_results": {"doubts": ["This is of H₂'s binding. No bound state of the whole molecule was found.", "The layer is crowded, in that its weakest molecule gains 0.5 eV less than a lone one in r²SCAN+rVV10. Any one molecule's loss can relieve that, so a fast loss may only thin the layer."]}}}}, "precursor_on_a_full_layer": {"TiN(100)": {"not_searched": ["The clean face's reaction Ru(tmm)(CO)₃ → C₇H₅O₃Ru* + H*, by C–H scission, with the H going to the face's N wasn't searched here.", "The clean face's reaction Ru(tmm)(CO)₃ → RuC₇H₆O₃*, with new covalent bonds wasn't searched here."], "whole_molecule": {"held_by": "no bond or hydrogen bond, going by distances", "shortest_distances_Å": {"its C to an inhibitor's H": 2.79}, "height_of_its_Ru_above_the_undisturbed_layer's_highest_heavy_atom_Å": 3.7, "bader_charge_of_the_bound_molecule_e": -0.01, "binding_energy_eV": {"r²SCAN+rVV10": -0.38, "rev-vdW-DF2": -0.31, "optB88-vdW": -0.49, "spread": "0.18 eV (47%)"}, "vibrations": "estimated", "desorption": {"log10_rate_constant_per_second": {"r²SCAN+rVV10": ["at once", "at once", "at once"], "rev-vdW-DF2": ["at once", "at once", "at once"], "optB88-vdW": ["at once", "at once", "at once"]}}}, "notes_on_the_results": {"doubts": ["The search met a form of the layer that lies 0.20 eV below the one that it was given, and its energies count from that."]}}, "Si₃N₄": {"cell": "1.16 nm², with 157 atoms in the slab and its layer, 1×1 k-points and a cutoff of 540 eV", "not_searched": ["The clean face's reaction Ru(tmm)(CO)₃ → RuC₇H₆O₃(NH₂)*, with what it took from the face in brackets wasn't searched here."], "whole_molecule": {"held_by": "no bond or hydrogen bond, going by distances", "shortest_distances_Å": {"its O to an inhibitor's H": 2.61}, "height_of_its_Ru_above_the_undisturbed_layer's_highest_heavy_atom_Å": 2.5, "bader_charge_of_the_bound_molecule_e": -0.01, "binding_energy_eV": {"r²SCAN+rVV10": -0.43, "rev-vdW-DF2": -0.38, "optB88-vdW": -0.58, "HSE06-D3(BJ)": -0.44, "ωB97M-V": -0.49, "spread": "0.20 eV (47%)"}, "vibrations": "estimated", "desorption": {"log10_rate_constant_per_second": {"r²SCAN+rVV10": ["at once", "at once", "at once"], "rev-vdW-DF2": ["at once", "at once", "at once"], "optB88-vdW": [11.9, 13.0, "at once"], "HSE06-D3(BJ)": ["at once", "at once", "at once"], "ωB97M-V": ["at once", "at once", "at once"]}}}}}, "precursor_on_a_layer_with_one_molecule_missing": {"TiN(100)": {"not_searched": ["The clean face's reaction Ru(tmm)(CO)₃ → C₇H₅O₃Ru* + H*, by C–H scission, with the H going to the face's N wasn't searched here.", "The clean face's reaction Ru(tmm)(CO)₃ → RuC₇H₆O₃*, with new covalent bonds wasn't searched here."], "whole_molecule": {"held_by": "no bond or hydrogen bond, going by distances", "shortest_distances_Å": {"its H to an inhibitor's H": 2.16}, "height_of_its_Ru_above_the_undisturbed_layer's_highest_heavy_atom_Å": 2.4, "bader_charge_of_the_bound_molecule_e": -0.02, "binding_energy_eV": {"r²SCAN+rVV10": -0.45, "rev-vdW-DF2": -0.32, "optB88-vdW": -0.58, "spread": "0.26 eV (58%)"}, "vibrations": "estimated", "desorption": {"log10_rate_constant_per_second": {"r²SCAN+rVV10": ["at once", "at once", "at once"], "rev-vdW-DF2": ["at once", "at once", "at once"], "optB88-vdW": [12.0, "at once", "at once"]}}}}, "Si₃N₄": {"cell": "1.16 nm², with 144 atoms in the slab and its layer, 1×1 k-points and a cutoff of 540 eV", "not_searched": ["The clean face's reaction Ru(tmm)(CO)₃ → RuC₇H₆O₃(NH₂)*, with what it took from the face in brackets wasn't searched here."], "whole_molecule": {"held_by": "hydrogen bonding of its O to the face's H", "shortest_distances_Å": {"its O to the face's H": 2.14}, "height_of_its_Ru_above_the_undisturbed_layer's_highest_heavy_atom_Å": 0.2, "bader_charge_of_the_bound_molecule_e": -0.01, "binding_energy_eV": {"r²SCAN+rVV10": -0.72, "rev-vdW-DF2": -0.63, "optB88-vdW": -0.97, "HSE06-D3(BJ)": -0.72, "ωB97M-V": -0.82, "spread": "0.34 eV (47%)"}, "vibrations": "estimated", "desorption": {"log10_prefactor_per_second_at_250_C": 17.6, "log10_rate_constant_per_second": {"r²SCAN+rVV10": [10.3, 11.7, 12.6], "rev-vdW-DF2": [11.3, 12.5, "at once"], "optB88-vdW": [7.3, 9.3, 10.6], "HSE06-D3(BJ)": [10.3, 11.7, 12.6], "ωB97M-V": [9.1, 10.8, 11.8], "spread": [4.0, 3.2, null]}}}, "fastest_reaction_by_r²SCAN+rVV10_at_250_C": {"equation": "[C₅H₉O₂]* + Ru(tmm)(CO)₃ → [C₅H₉O₂]Ru(tmm)(CO)₂* + CO, where the inhibitor's group is in square brackets", "doubts": ["Its by-product was started where a simple model of dispersion holds it well, so it may bind more strongly elsewhere on the surface."], "sort": "an attack at a lone pair of the inhibitor's O", "lengths_at_its_top_Å": {"Ru–C, parting": 2.9, "Ru–O, forming": 2.7}, "reaction_energy_with_the_by_product_in_the_gas_eV": {"r²SCAN+rVV10": 0.92, "rev-vdW-DF2": 1.03, "optB88-vdW": 0.67, "HSE06-D3(BJ)": 0.93, "ωB97M-V": 0.62, "spread": "0.41 eV (45%)"}, "desorption_barrier_of_the_by_product_eV": {"r²SCAN+rVV10": 0.15, "rev-vdW-DF2": 0.14, "optB88-vdW": 0.2, "HSE06-D3(BJ)": 0.16, "ωB97M-V": 0.16, "spread": "0.06 eV (40%)"}, "vibrations": "estimated", "log10_prefactor_per_second_at_250_C": 12.8}, "other_reactions": [{"equation": "Ru(tmm)(CO)₃ → Ru(tmm)(CO)₂* + CO", "doubts": ["Its by-product was started where a simple model of dispersion holds it well, so it may bind more strongly elsewhere on the surface.", "Some of these results are doubtful; see the notes after them."], "r²SCAN+rVV10": {"reaction_energy_with_the_by_product_in_the_gas_eV": 1.13}, "notes_on_the_results": {"doubts": ["Its saddle wasn't followed down to the reactants and the products."]}}]}}, "comparison": {"about": "These are calculated steps on ideal slabs, and no forecast of whether or where a film grows, even where the methods agree. A rule that we built on such steps called 22 of 50 published cases of selective deposition rightly (44%), where always saying “no selectivity” gets 25. What follows comes from the same states as the rates above. The precursor's uptake is how often an empty site gains it for at least a second. Where the bound molecule stays that long, every collision is assumed to count, less any that a calculated saddle before that state turns back. Otherwise it's the collisions times the chance of its likeliest reaction that leaves its central atom there. It has a range where a product can fall back or carry that atom off, or where the whole molecule, if it ignored its neighbours, would fill most sites but leaves within a second, as the further step that uses that state up takes a second or no time. Where r²SCAN+rVV10 has a by-product leave within that second, its calculated exit is the further step, and gives no range. By our own criterion the inhibitor stays where a lone molecule takes the layer's form within 100 s at 100 Pa, and then can't return to the gas within a second. A form that loses an H to a metal, or an acidic one to a bare metallic nitride's N or a metal's adsorbed O (whose hop to the metal is assumed), stays instead unless it's over 0.2 eV uphill in free energy, with that H adsorbed or gone as H₂ at 0.1 Pa, and always where we lack the H's energy. The layer is then taken to be complete, unless heat removes one of its molecules, or takes one over the top of a scission on a metal (other than a β hydrogen's), within a second, which may only thin it, and the precursor then has no rate. Nor has it where a form that wouldn't last crosses such a top, or loses one of two fragments other than H, sooner than it returns to the gas. Otherwise, where no form stays the surface is taken to be clean, though a few molecules may still break there, and where only another form does, whose layer wasn't calculated, the precursor has no rate. A layer is full by our own cut-off on what a further molecule gains, and a missing molecule's site is as it was before the inhibitor came. Further bonds, cross-links and reactions of a molecule's leftover ligands are left out, and only a few sorts of loss were searched. A form that has given off a by-product is assumed not to return, though on a hydroxylated oxide it might, by taking a neighbouring OH's proton.", "the_inhibitor's_fate": {"TiN(100)": {"note": "These leave out a possible way of decomposing, which wasn't searched.", "r²SCAN+rVV10": ["stays", "stays", "stays"], "rev-vdW-DF2": ["stays", "stays but may not fill its layer", "stays but may not fill its layer"], "optB88-vdW": ["stays", "stays", "stays"]}, "Si₃N₄": {"r²SCAN+rVV10": ["stays", "stays", "stays"], "rev-vdW-DF2": ["stays", "stays", "stays"], "optB88-vdW": ["stays", "stays", "stays"], "HSE06-D3(BJ)": ["stays", "stays", "stays"], "ωB97M-V": ["stays", "stays", "stays"]}}, "log10_of_the_precursor's_uptake_on_TiN(100)_over_that_on_Si₃N₄": {"without the inhibitor": {"r²SCAN+rVV10": ["9.8 to 14.6", "7.6 to 13.8", "4.3 to 12.1"], "rev-vdW-DF2": ["6.8 to 14.6", "3.6 to 12.0", "0.9 to 9.7"], "optB88-vdW": ["6.6 to 12.8", "3.6 to 11.2", "0.9 to 9.0"], "spread": [3.2, 4.0, 3.4]}}, "at_250_C": {"the inhibitor": "By r²SCAN+rVV10, on TiN(100) the inhibitor stays, and on Si₃N₄ it stays. On TiN(100) the layer may decompose far sooner than calculated, by a scission that wasn't searched.", "without the inhibitor": "By r²SCAN+rVV10, on TiN(100) the precursor is taken up by reacting (Ru(tmm)(CO)₃ → Ru(tmm)(CO)₂* + CO*), at about 10^3 s⁻¹, or at about 10^4 s⁻¹ if the product of another path (Ru(tmm)(CO)₃ → RuC₇H₆O₃*, with new covalent bonds), which can fall back, is used up at once. On Si₃N₄ the precursor is taken up by reacting (Ru(tmm)(CO)₃ → Ru(tmm)(CO)₂* + CO), at about 10^-10 s⁻¹, or at about 10^-5 s⁻¹ if the product of another path (N–H* + Ru(tmm)(CO)₃ → N–Ru(CO)₃(tmm·H)*), which can fall back, is used up at once. Its calculated uptake is at least tenfold faster on TiN(100) by all 3 methods."}}, "run_times": {"about": "Measured hours of all the calculations that this pair draws on, most of which other records share. A card is a GPU.", "programs": ["dft", "dft", "PET-MAD-S 1.6.0", "dft-python", "simple-dftd3 1.7"], "r²SCAN+rVV10": {"core_hours": 2764.26}, "rev-vdW-DF2": {"core_hours": 154.2}, "optB88-vdW": {"core_hours": 188.75}, "HSE06-D3(BJ)": {"core_hours": 37.95, "card_hours": 0.15}, "ωB97M-V": {"core_hours": 125.99, "card_hours": 0.29}, "searches, and other runs": {"core_hours": 1306.39, "card_hours": 0.35}}}